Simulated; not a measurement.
{"material": "amorphous SiO₂/largely crystalline HfO₂ with an oxide layer of 75% Ac and 25% Sr", "family": "dipole layers between amorphous silica and largely crystalline hafnia", "design": {"dopant": "Ac", "codopant": "Sr", "share": 25}, "added_cations_1e14_per_cm2": {"Ac": 5.44, "Sr": 1.81}, "method": "Learned potentials made this structure. NEP89 quenched the two films, and PET-MAD relaxed them, and then, with every mass set to 25 u, melted the middle of the stack at 5000 K, held it at 3200 K for 4.5 ps, cooled it to 1400 K in 9 ps and then to 100 K, and relaxed it. r²SCAN at 500 eV (PAW, Γ point, dipole correction) then relaxed it for up to 12 steps, towards 0.12 eV/Å. Atoms tagged 0 stayed where the potentials put them, and those tagged 2 moved as one body. The undoped stacks' and crystalline oxides' values were calculated beforehand in the DFT code, with the same PAW files. A threshold shift is the vacuum step of a blank, which is the same stack with a layer of HfO₂, less this stack's.", "check_against_measurements": "This method missed its check: for six elements, differences between mean shifts were 0.32 V off, where 0.25 was allowed and predicting no change gives 0.44. That supports a large change's direction, and not its size. The other quantities are unchecked. No measured shift was compared for Ac. Measured with Sr alone, in other stacks: the most negative of five caps of unknown dose (Kirsch et al., Applied Physics Letters, 2008), whose shifts were 0.25 to 0.6 V in size (Sivasubramani et al., VLSI Symposium 2007).", "limits": "There is no silicon channel, gate metal or fixed charge, and the layer was put at the interface by hand. The potentials have no explicit long-range electrostatics. PET-MAD's energies favour large dipoles more than r²SCAN's do, so it probably exaggerates differences between layers. The slab's free faces can set its gap. The melt's height is fixed by an assumed volume for each oxide, which the added thickness mostly repeats.", "note": "This is one small glass. Its step scatters from glass to glass by 0.6 to 1.2 V, depending on the layer, so only the mean of many is a prediction. A state's shares are as the DFT code divides it among the atoms, and another division would give other shares.", "zero_of_the_shifts": "The blank only adds HfO₂ to HfO₂, which should shift nothing, yet its vacuum step lies 0.26 ± 0.05 V from that of the stack with no layer, for an unknown cause. So the zero of these shifts is unsure by about that much, and those from the blank were mostly more negative than the measured ones.", "threshold_shift_of_all_cells_V": {"mean": -0.721, "standard_error": 0.079, "cells": 128, "mean_from_the_stack_with_no_layer": -0.456}, "r2SCAN": {"vacuum_step_hafnia_less_silica_eV": -1.525, "slab_gap_eV": 3.766, "highest_filled_state_shares": {"O": 0.94, "Si": 0.01, "Hf": 0.03, "Ac": 0.03, "Sr": 0.0}, "lowest_empty_state_shares": {"O": 0.38, "Si": 0.0, "Hf": 0.62, "Ac": 0.0, "Sr": 0.0}, "threshold_shift_V": -0.252, "largest_force_left_eV_per_angstrom": 0.068, "dopants": {"Ac": {"effective_coordination_number": 6.37, "oxygen_bond_angstrom": 2.59, "share_of_its_oxygens_on_Si": 0.37, "share_of_its_oxygens_on_Hf": 0.73}, "Sr": {"effective_coordination_number": 4.34, "oxygen_bond_angstrom": 2.504, "share_of_its_oxygens_on_Si": 1.0, "share_of_its_oxygens_on_Hf": 0.25}}, "Si_O_Si_bridges": 40, "oxygens_on_one_Si": 16, "O_O_bonds": 0}, "structure_from_the_learned_potentials": {"cell_angstrom": [10.5, 10.5, 30.0], "elements": "O O Si O Si Si Si O O O O Si O O O O O O O Si O Si O Si O Si Si O O Si O Si O O O O O Si O O Si O Si Si O O Si O O O O Si Si O O O Si O Si O O O O O O O O Si O Si Si O O O O O Hf O O Hf Hf Hf O O Hf O O O O O Hf O O Hf Hf Hf Hf O O O O O Hf O Hf O O O Hf O O O O O O O Hf Hf Hf Hf Hf O Hf Hf O O O O O O Hf O O Hf O O O Hf O O Hf O O O O O O O Ac Sr Sr O O Ac O Ac Ac Ac O O O Ac O", "tags": "1010111001001001011010101001001001000011101110100000010011100111011000101121211111112112222112121211112112212112222211111121211111112111122111111111111111111111111", "positions_angstrom": [[3.566, 1.14, 9.916], [4.858, 1.587, 7.628], [4.852, 6.746, 9.557], [4.294, 5.002, 6.706], [0.753, 3.351, 11.376], [3.486, 1.632, 11.496], [7.134, 4.512, 15.054], [9.667, 4.363, 6.111], [8.791, 8.791, 8.254], [3.446, 0.306, 12.425], [9.619, 6.216, 7.774], [8.195, 3.984, 6.732], [3.963, 5.524, 10.261], [8.882, 0.385, 5.16], [7.023, 5.058, 6.376], [10.326, 3.036, 10.078], [2.601, 3.229, 5.895], [2.066, 2.428, 11.674], [9.168, 9.456, 13.628], [2.325, 1.642, 5.996], [6.993, 3.322, 16.169], [7.65, 1.052, 6.005], [0.378, 0.823, 13.06], [9.894, 7.629, 8.511], [9.942, 6.726, 19.703], [5.708, 5.776, 6.963], [1.197, 8.036, 6.235], [0.392, 9.101, 11.574], [0.794, 8.129, 7.832], [0.125, 5.529, 6.68], [5.344, 7.623, 10.802], [8.999, 10.402, 8.26], [2.305, 1.253, 7.599], [2.163, 7.173, 11.351], [0.942, 1.291, 5.253], [7.701, 0.554, 7.557], [5.988, 5.991, 8.551], [3.509, 1.893, 8.506], [1.333, 9.092, 14.027], [8.039, 3.994, 13.793], [2.763, 5.609, 11.385], [0.524, 9.231, 5.382], [0.197, 9.756, 13.044], [7.588, 7.108, 16.534], [4.856, 2.442, 11.671], [8.339, 3.732, 8.328], [9.228, 2.849, 13.786], [3.242, 3.494, 8.515], [4.696, 9.592, 7.072], [5.389, 7.23, 6.302], [7.774, 2.646, 5.953], [4.857, 0.524, 6.37], [4.173, 8.086, 6.979], [0.023, 6.755, 12.802], [3.883, 7.493, 8.473], [3.593, 0.827, 5.387], [8.79, 2.722, 9.616], [3.96, 2.541, 14.466], [0.483, 7.469, 11.458], [1.544, 5.079, 7.34], [6.196, 0.616, 5.472], [7.662, 2.96, 10.712], [7.977, 5.8, 15.627], [10.157, 7.24, 10.064], [0.556, 6.672, 5.614], [8.914, 0.957, 9.552], [1.427, 4.782, 11.026], [10.387, 0.167, 5.74], [2.803, 8.039, 6.119], [2.924, 4.26, 7.11], [7.951, 0.006, 13.918], [10.269, 0.291, 7.35], [5.135, 2.871, 21.568], [8.54, 1.071, 22.044], [6.135, 4.619, 23.017], [5.128, 9.947, 21.516], [1.86, 6.365, 23.994], [5.117, 6.29, 21.223], [3.314, 4.256, 20.002], [5.293, 9.845, 19.432], [4.007, 2.918, 18.321], [0.425, 3.792, 16.862], [9.904, 2.766, 15.272], [8.485, 8.16, 21.884], [9.546, 1.116, 23.771], [7.382, 10.108, 20.337], [0.526, 4.408, 20.523], [6.134, 1.118, 23.024], [8.332, 2.866, 24.118], [3.19, 8.117, 23.955], [7.023, 6.371, 22.398], [8.416, 1.172, 18.053], [4.082, 4.096, 16.798], [1.861, 9.862, 23.997], [3.976, 8.173, 22.049], [7.024, 2.867, 22.399], [1.653, 2.817, 20.326], [8.33, 6.36, 24.114], [6.304, 8.171, 19.437], [3.998, 9.476, 15.061], [9.167, 3.912, 18.191], [0.404, 1.261, 20.102], [9.547, 4.617, 23.758], [3.596, 8.61, 20.023], [7.292, 2.919, 18.128], [3.186, 1.114, 23.944], [0.109, 2.858, 23.055], [9.534, 9.507, 18.936], [7.024, 9.868, 22.402], [8.563, 4.534, 22.019], [2.736, 6.406, 22.072], [8.329, 9.862, 24.124], [0.108, 6.364, 23.058], [0.108, 9.862, 23.067], [6.133, 8.118, 23.025], [0.821, 4.612, 24.831], [4.098, 4.602, 22.052], [4.086, 1.141, 22.131], [5.776, 6.153, 19.176], [9.191, 4.857, 20.018], [3.69, 4.486, 14.861], [7.92, 2.765, 20.227], [9.546, 8.117, 23.767], [8.394, 8.011, 19.782], [3.188, 4.618, 23.943], [4.234, 6.598, 18.09], [3.372, 1.342, 20.035], [2.731, 9.887, 22.192], [5.695, 1.579, 18.308], [4.541, 9.63, 17.657], [4.061, 7.932, 16.471], [0.447, 0.18, 16.55], [0.82, 1.117, 24.84], [9.172, 10.106, 16.942], [2.14, 8.14, 17.278], [7.59, 6.583, 18.09], [7.543, 6.122, 20.469], [1.86, 2.863, 23.992], [0.819, 8.111, 24.839], [5.898, 4.181, 18.848], [8.947, 0.931, 20.021], [3.25, 6.684, 15.076], [0.638, 5.654, 17.238], [2.649, 2.858, 22.136], [8.339, 1.514, 13.376], [6.147, 7.718, 16.163], [6.519, 10.167, 13.272], [3.457, 5.238, 12.783], [2.043, 10.285, 18.413], [6.603, 0.864, 11.073], [5.993, 4.467, 11.869], [8.874, 8.136, 16.441], [7.786, 0.138, 15.546], [5.297, 0.869, 15.72], [10.309, 3.393, 12.697], [0.747, 6.955, 15.1], [3.958, 8.563, 12.871], [1.903, 1.314, 14.695], [1.687, 3.068, 18.278], [1.693, 4.081, 15.287], [5.724, 4.926, 14.411], [1.976, 6.416, 19.172], [3.264, 1.42, 17.065]]}, "structure_after_r2SCAN": {"cell_angstrom": [10.5, 10.5, 30.0], "elements": "O O Si O Si Si Si O O O O Si O O O O O O O Si O Si O Si O Si Si O O Si O Si O O O O O Si O O Si O Si Si O O Si O O O O Si Si O O O Si O Si O O O O O O O O Si O Si Si O O O O O Hf O O Hf Hf Hf O O Hf O O O O O Hf O O Hf Hf Hf Hf O O O O O Hf O Hf O O O Hf O O O O O O O Hf Hf Hf Hf Hf O Hf Hf O O O O O O Hf O O Hf O O O Hf O O Hf O O O O O O O Ac Sr Sr O O Ac O Ac Ac Ac O O O Ac O", "tags": "1010111001001001011010101001001001000011101110100000010011100111011000101121211111112112222112121211112112212112222211111121211111112111122111111111111111111111111", "positions_angstrom": [[3.573, 1.153, 9.913], [4.858, 1.587, 7.628], [4.867, 6.764, 9.539], [4.294, 5.002, 6.706], [0.789, 3.496, 11.259], [3.546, 1.822, 11.437], [7.191, 4.91, 14.832], [9.667, 4.363, 6.111], [8.791, 8.791, 8.254], [3.505, 0.571, 12.442], [9.619, 6.216, 7.774], [8.195, 3.984, 6.732], [3.94, 5.562, 10.175], [8.882, 0.385, 5.16], [7.023, 5.058, 6.376], [10.381, 3.058, 9.989], [2.601, 3.229, 5.895], [2.157, 2.666, 11.59], [9.216, 9.724, 13.455], [2.325, 1.642, 5.996], [7.048, 3.756, 15.978], [7.65, 1.052, 6.005], [0.395, 1.072, 12.722], [9.894, 7.629, 8.511], [10.002, 7.19, 19.475], [5.708, 5.776, 6.963], [1.197, 8.036, 6.235], [0.359, 9.255, 11.362], [0.794, 8.129, 7.832], [0.125, 5.529, 6.68], [5.387, 7.625, 10.771], [8.999, 10.402, 8.26], [2.305, 1.253, 7.599], [2.149, 7.33, 11.174], [0.942, 1.291, 5.253], [7.701, 0.554, 7.557], [5.988, 5.991, 8.551], [3.509, 1.893, 8.506], [1.384, 9.399, 13.775], [8.078, 4.305, 13.595], [2.721, 5.762, 11.254], [0.524, 9.231, 5.382], [0.224, 10.009, 12.794], [7.648, 7.456, 16.346], [4.917, 2.635, 11.467], [8.339, 3.732, 8.328], [9.247, 3.142, 13.652], [3.242, 3.494, 8.515], [4.696, 9.592, 7.072], [5.389, 7.23, 6.302], [7.774, 2.646, 5.953], [4.857, 0.524, 6.37], [4.173, 8.086, 6.979], [0.073, 6.976, 12.758], [3.883, 7.493, 8.473], [3.593, 0.827, 5.387], [8.833, 2.733, 9.603], [4.018, 2.913, 14.253], [0.49, 7.622, 11.376], [1.544, 5.079, 7.34], [6.196, 0.616, 5.472], [7.714, 2.996, 10.69], [8.057, 6.207, 15.359], [10.105, 7.252, 10.057], [0.556, 6.672, 5.614], [8.932, 0.973, 9.535], [1.395, 4.942, 10.858], [10.387, 0.167, 5.74], [2.803, 8.039, 6.119], [2.924, 4.26, 7.11], [8.006, 0.28, 13.748], [10.269, 0.291, 7.35], [5.219, 3.353, 21.353], [8.633, 1.533, 21.821], [6.225, 5.105, 22.779], [5.224, 10.427, 21.274], [1.95, 6.852, 23.756], [5.207, 6.781, 20.995], [3.371, 4.713, 19.828], [5.401, 10.323, 19.172], [4.066, 3.302, 18.121], [0.5, 4.117, 16.678], [9.924, 3.08, 15.133], [8.587, 8.642, 21.651], [9.636, 1.603, 23.534], [7.477, 10.562, 20.123], [0.55, 4.857, 20.291], [6.224, 1.605, 22.786], [8.422, 3.353, 23.881], [3.28, 8.603, 23.718], [7.113, 6.858, 22.161], [8.493, 1.608, 17.839], [4.199, 4.473, 16.614], [1.951, 10.349, 23.76], [4.068, 8.654, 21.802], [7.114, 3.354, 22.162], [1.708, 3.286, 20.133], [8.42, 6.847, 23.876], [6.442, 8.642, 19.078], [4.037, 9.79, 14.903], [9.214, 4.273, 17.992], [0.477, 1.717, 19.943], [9.637, 5.103, 23.521], [3.686, 9.079, 19.819], [7.334, 3.336, 17.916], [3.276, 1.601, 23.707], [0.199, 3.345, 22.818], [9.646, 9.985, 18.762], [7.114, 10.355, 22.164], [8.654, 5.032, 21.783], [2.81, 6.891, 21.846], [8.419, 10.349, 23.887], [0.198, 6.851, 22.82], [0.198, 10.349, 22.829], [6.223, 8.605, 22.788], [0.911, 5.098, 24.594], [4.18, 5.085, 21.806], [4.172, 1.62, 21.886], [5.865, 6.583, 18.934], [9.234, 5.321, 19.744], [3.733, 4.833, 14.685], [7.971, 3.219, 20.04], [9.636, 8.603, 23.53], [8.488, 8.479, 19.55], [3.278, 5.105, 23.706], [4.277, 6.987, 17.934], [3.44, 1.81, 19.848], [2.812, 10.365, 21.969], [5.781, 1.936, 18.163], [4.586, 10.026, 17.456], [4.104, 8.303, 16.311], [0.496, 0.545, 16.325], [0.91, 1.603, 24.603], [9.228, 10.524, 16.762], [2.176, 8.51, 17.088], [7.672, 6.841, 17.87], [7.617, 6.613, 20.255], [1.949, 3.35, 23.754], [0.909, 8.598, 24.601], [5.961, 4.601, 18.675], [9.033, 1.396, 19.798], [3.324, 7.063, 14.891], [0.676, 5.969, 17.103], [2.735, 3.335, 21.925], [8.391, 1.801, 13.263], [6.193, 8.035, 16.015], [6.587, 10.431, 13.091], [3.398, 5.481, 12.67], [2.1, 10.709, 18.232], [6.54, 0.951, 10.882], [6.098, 4.634, 11.71], [8.908, 8.522, 16.351], [7.82, 0.433, 15.373], [5.33, 1.215, 15.47], [10.368, 3.625, 12.579], [0.738, 7.379, 15.054], [3.913, 8.699, 12.79], [1.923, 1.625, 14.411], [1.781, 3.45, 18.11], [1.764, 4.392, 15.148], [5.778, 5.303, 14.185], [2.031, 6.843, 19.006], [3.337, 1.82, 16.882]]}, "run_times": ["melt and quench of 2 cells with the learned potential PET-MAD, 64 runs (163 atoms): 2,123 to 6,211 s each on 4 vCPUs (AMD EPYC, Intel Xeon).", "r²SCAN relaxation, 128 runs (163 atoms): 343 to 2,501 s each on 16 vCPUs (AMD EPYC, Intel Xeon).", "HSE06 single point, 4 runs (163 atoms): 776 to 2,224 s each on 16 vCPUs (AMD EPYC, Intel Xeon)."]}